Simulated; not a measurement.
{"property": "capture of carriers at a defect's level", "host": "4H-SiC", "formula": "SiC", "space_group": "P6_3mc", "defect": "an interstitial B", "symbol": "B_i", "level": "(+2/+1)", "series": ["Capture at the levels of B_i in 4H-SiC", "Capture at the (+2/+1) level of B_i in 4H-SiC, alone and with a neighbouring defect", "Capture at the (+2/+1) level of interstitials in 4H-SiC", "Capture at the (+2/+1) level of interstitial B, in several hosts"], "method": "Every value is calculated by DFT, and not measured, in our plane-wave PAW DFT code. Each is under its method's name: the screened hybrid HSE06; DD-r²SCAN, which is r²SCAN with a share of 1/ε∞ = 0.151 of unscreened exact exchange; the middle-range hybrid HISS; or plain r²SCAN, whose gap is too narrow. The cell has 160 sites, on r²SCAN's lattice, with a shifted 2×2×2 k-mesh and smooth cutoffs centred on 390 eV (HSE06, DD-r²SCAN, HISS and r²SCAN). Each charge's start came from a search of many sites, shapes and spins in r²SCAN and HSE06. HSE06 relaxed those starts. To find two states that a downhill path joins, one charge's structure is then given the other charge and relaxed. Each method relaxed both states at those spins, and followed each along the line through the minima, with closed shells kept unpolarised. Lower electronic states were searched for at both minima's structures, and not at the other points. The points take a looser SCF tolerance than the default, which moved a test's energy by under 0.2 meV. Where the carrier leaves its orbital on the defect, the difference of the two curves is extended as a straight line. Levels have Kumagai and Oba's correction (Phys. Rev. B 89, 195205), and count from that method's own band edges. The ions beyond the cell are added, as a second vibration that a point charge displaces, to the relaxation energies, Huang–Rhys factors, light, barriers and cross-sections. Cross-sections follow Alkauskas, Yan and Van de Walle (Phys. Rev. B 90, 075202), on each method's anharmonic curves. All take HSE06's electron–phonon coupling with the bands within 26 meV of the edge, uncorrected for the cell's charge, and a point charge's Sommerfeld factor at HSE06's harmonic mean mass. That analysis is by our own code. There is no spin–orbit coupling, dispersion term, vibrational entropy or narrowing of the gap by vibrations.", "lab_check": {"result": "This kind missed most of the marks that were set before it was compared with measurements. Only its levels passed. The figures are HSE06's, mostly for Si, Ge and GaN, and no gate oxide or silicon nitride was checked.", "levels": "Passed in HSE06 and DD-r²SCAN, and missed in the other two. 55 of 57 were found, and missed by 0.13 eV on average (10% of the gap), and by up to 0.67. DD-r²SCAN's missed by 0.13, HISS's by 0.18 and r²SCAN's by 0.28. Differences within a host missed by 0.14 eV, which is 90% of their mean size, though those over 0.2 eV had the right sign in 93% of pairs. The only three in oxides (Ga₂O₃ and ZnO) were all about 0.4 eV too shallow (34 to 71% of their depth). HSE06's gaps of GaN and AlN are 8% too narrow, and the other hybrids' 5 to 16% too wide. Oxides' gaps may be further off.", "relaxation_energies": "Missed. 20 were too large by 0.17 eV on average (53% of the measured mean), as an offset and not a factor, and the other hybrids' were larger still. In GaN about 0.07 eV of that comes from how the measured ones are defined. Changes within a host were good to 28%, and those over 0.1 eV had the right sign in 96% of pairs. Ten phonon energies were 37% too low, largely as they leave out the ions beyond the cell.", "light": "Missed. All 16 energies were too low, by 0.45 eV on average (17%; DD-r²SCAN's missed by 12% and HISS's by 11%) and by up to 1.3 in ZnO, though changes over 0.2 eV within a host all had the right sign. Ten widths in GaN were within 11% on average, but their order was unreliable.", "cross_sections": "Missed badly. 30 of 44 got a value. The 16 that release under three times their relaxation energy were off by a median factor of 10, and by up to 10⁵. The other 14 were off by a median factor of about 6,000, and by up to 10¹⁰ or more, nearly all too low, as were all 7 at attractive centres.", "barriers": "Missed. The cross-sections' own had a value for only 11, which missed by 0.02 eV on average, or as much as their size. Of the 16 classical barriers on the curves, 8 were under 0.1 eV, and the rest were 0.12 to 2.3 eV. So a high barrier or a small cross-section here doesn't show that the real capture is slow."}, "known_error": "A random sample, of 69 levels of 25 defects, was repeated in HSE06 in a cell about twice as large, at one k-point. In gaps over 2 eV the levels moved by 0.3% of the gap on average, the relaxation energies by 1.5% of their mean and the barriers by 5% of theirs. In narrower gaps those were 1.3%, 7% and 27%, the last mostly in a few cases. Cross-sections typically moved under twofold, but at worst by over 10⁵ (in Ge). By the later, fuller set of those repeats, about one in nine distances between the minima, and one in seven Huang–Rhys factors, moved by 10% or more. Searching 26 crossings in all coordinates changed their barriers by about 20% of their mean, and lowered 5 by over 0.1 eV. In a small cell, VASP's HSE06 repeated 172 sums of the two relaxation energies to 0.3% of their mean in the wider gaps, and to 0.5% in the narrower. In one more it ended in another electronic state, and was 55% higher. A barrier that rests on an extended curve is rough. Searching 47 defects again, with three times the random moves, found a state that was over 0.1 eV lower at 5 of their 154 stable charges (3%), all in oxides.", "definitions": "Q is the mass-weighted distance along the straight line from the higher charge's minimum (x = 0) to the lower's (x = 1). A charge's relaxation energy is its energy at the other's structure above its own minimum. Its phonon energy is from the cell's curvature along Q about that minimum, and its Huang–Rhys factor counts the phonons in its relaxation. A barrier on the curves is the least classical energy at which the two states meet, with the carrier at its band's edge. Tunnelling or a crossing off the line can make a real activation energy far lower, and a repulsive centre's field adds to it. Marcus's is (released − λ)²/4λ, for the mean relaxation energy λ, where the two are within twofold. A capture is inverted if it releases more than the final charge's relaxation energy. Light's energies are vertical ones, between the level and that band's edge. They're given where they lie in the gap and both charges keep the carrier on the defect, and don't show that it glows. A width is at half height, for a Gaussian. It takes one vibration along the line for all those in the cell, and so is narrower than they would give wherever soft and stiff ones both take part. A cross-section is for direct capture by many phonons alone, into one final structure, and is the coefficient over √(3kT/m), with the density-of-states mass. It leaves out capture through excited or hydrogen-like states, other vibrations, Auger capture and light, so a real one can be far larger. The carrier is taken to be in its band, though many oxides trap holes by themselves. A host's atom between the sites, with an empty site beside it, has sometimes just swung aside by about 1 Å, with its bonds whole. A small v is a vacancy.", "band_gap_eV": {"HSE06": 3.14, "DD-r²SCAN": 3.5, "HISS": 3.68, "r²SCAN": 2.61}, "level_above_valence_band_eV": {"HSE06": 1.48, "DD-r²SCAN": 1.66, "HISS": 1.83, "r²SCAN": 1.11}, "distance_between_the_minima_u½Å": {"HSE06": 1.0, "DD-r²SCAN": 1.03, "HISS": 1.03, "r²SCAN": 1.02}, "longest_move_of_an_atom_Å": {"HSE06": 0.17, "DD-r²SCAN": 0.18, "HISS": 0.17, "r²SCAN": 0.18}, "part_of_each_relaxation_energy_from_ions_beyond_the_cell_eV": 0.09, "states": [{"charge": 2, "net_spin_μB": 1, "structure_in_HSE06": "One B lies between the sites, with 3 C at 1.67 Å and 3 Si at 2.15 Å.", "relaxation_energy_eV": {"HSE06": 0.59, "DD-r²SCAN": 0.64, "HISS": 0.67, "r²SCAN": 0.6}, "phonon_energy_meV": {"HSE06": 61, "DD-r²SCAN": 62, "HISS": 64, "r²SCAN": 60}, "Huang_Rhys_factor": {"HSE06": 9.0, "DD-r²SCAN": 9.7, "HISS": 9.9, "r²SCAN": 9.3}}, {"charge": 1, "net_spin_μB": 0, "structure_in_HSE06": "One B lies between the sites, with 3 C at 1.73 to 1.74 Å and 6 Si at 2.20 to 2.27 Å.", "relaxation_energy_eV": {"HSE06": 0.47, "DD-r²SCAN": 0.52, "HISS": 0.53, "r²SCAN": 0.48}, "phonon_energy_meV": {"HSE06": 65, "DD-r²SCAN": 67, "HISS": 69, "r²SCAN": 65}, "Huang_Rhys_factor": {"HSE06": 6.5, "DD-r²SCAN": 7.1, "HISS": 7.2, "r²SCAN": 6.7}}], "electron_capture": {"reaction": "B_i(+2) + e⁻ → B_i(+1)", "centre": "attractive", "energy_released_eV": {"HSE06": 1.66, "DD-r²SCAN": 1.84, "HISS": 1.85, "r²SCAN": 1.49}, "barrier_on_the_curves_eV": {"HSE06": "not found, as the level stops moving", "DD-r²SCAN": "not found, as the level stops moving", "HISS": "not found, as the level stops moving", "r²SCAN": "not found, as the level stops moving"}, "Marcus's_barrier_eV": {"HSE06": 0.61, "DD-r²SCAN": 0.69, "HISS": 0.64, "r²SCAN": 0.42}, "emitted_light_eV": {"HSE06": 1.19, "DD-r²SCAN": 1.33, "HISS": 1.31, "r²SCAN": 1.02}, "its_width_at_0_K_eV": {"HSE06": 0.37, "DD-r²SCAN": 0.39, "HISS": 0.4, "r²SCAN": 0.37}, "absorbed_light_that_frees_the_carrier_eV": {"HSE06": 2.25, "DD-r²SCAN": 2.49, "HISS": 2.52, "r²SCAN": 2.09}, "no_cross_section": "The curves give none."}, "hole_capture": {"reaction": "B_i(+1) + h⁺ → B_i(+2)", "centre": "repulsive", "energy_released_eV": {"HSE06": 1.48, "DD-r²SCAN": 1.66, "HISS": 1.83, "r²SCAN": 1.11}, "Marcus's_barrier_eV": {"HSE06": 0.43, "DD-r²SCAN": 0.5, "HISS": 0.63, "r²SCAN": 0.15}, "emitted_light_eV": {"HSE06": 0.89, "DD-r²SCAN": 1.02, "HISS": 1.16, "r²SCAN": 0.51}, "its_width_at_0_K_eV": {"HSE06": 0.51, "DD-r²SCAN": 0.53, "HISS": 0.55}, "absorbed_light_that_frees_the_carrier_eV": {"HSE06": 1.95, "DD-r²SCAN": 2.17, "HISS": 2.37, "r²SCAN": 1.59}, "doubts_on_the_cross_section": "The coupling along the line is very weak, as it is where symmetry forbids it, so other vibrations, or a band just past the edge, may carry the capture.", "direct_multiphonon_cross_section_at_300_K_cm²": {"HSE06": 1.5e-22, "DD-r²SCAN": 5.1e-23, "HISS": 1.6e-23, "r²SCAN": 3.9e-21}, "its_range_among_the_hybrids_in_decades": 1.0, "in_HSE06": {"coupling_eV_per_u½Å": 0.0017, "coupling_taken_at": "B_i(+2)", "Sommerfeld_factor_at_300_K": 0.0028, "coefficient_at_300_K_cm³_per_s": 1.4e-15, "cross_section_cm²": {"150 K": 1.8e-23, "450 K": 5.7e-22}, "its_activation_energy_near_300_K_eV": 0.08}}, "agreement_between_methods": {"the_level_lies": {"in the gap's lower half": "HSE06, DD-r²SCAN, HISS and r²SCAN"}, "the_electron's_capture_is": {"inverted": "HSE06, DD-r²SCAN, HISS and r²SCAN"}, "the_hole's_capture_is": {"inverted": "HSE06, DD-r²SCAN, HISS and r²SCAN"}, "range_of_λ_among_the_hybrids_as_percent_of_its_mean": 13}, "atoms_in_HSE06": {"orbital_that_takes_the_carrier": "By Löwdin's projections at x = 0.5 and one k-point, which can make like atoms differ, it has 41% on B1 (mostly p), and 4% on the half of the atoms that is furthest from the defect.", "bonds_and_near_distances_that_change_most_Å_from_+2_to_+1": ["Si4–B1 2.457 → 2.271", "Si6–B1 2.458 → 2.274", "Si5–B1 2.458 → 2.274", "C3–B1 1.667 → 1.735", "C2–B1 1.667 → 1.735", "C1–B1 1.666 → 1.733"], "columns": "atom | place at x = 0, in Å from the defect's middle | move to x = 1, in Å | moments at x = 0 and 1, in μB | Bader charges likewise", "nearest_atoms": ["B1 | 0.00 0.00 0.00 | 0.00 0.00 -0.17 | 0.28 0.00 | 1.34 0.73", "C1 | 1.43 0.82 0.23 | 0.03 0.02 0.02 | 0.06 0.00 | -2.87 -2.88", "C2 | 0.00 -1.65 0.23 | 0.00 -0.03 0.02 | 0.06 0.00 | -2.87 -2.88", "C3 | -1.43 0.83 0.23 | -0.03 0.02 0.01 | 0.06 0.00 | -2.87 -2.88", "Si1 | 0.00 1.92 0.97 | 0.00 -0.03 -0.01 | 0.02 0.00 | 2.87 2.86", "Si2 | 1.66 -0.96 0.97 | -0.02 0.01 -0.01 | 0.02 0.00 | 2.87 2.86", "Si3 | -1.66 -0.96 0.97 | 0.02 0.01 -0.01 | 0.02 0.00 | 2.87 2.86", "Si4 | 1.52 0.88 -1.71 | -0.06 -0.03 0.03 | 0.06 0.00 | 2.85 2.85", "Si5 | -1.53 0.88 -1.71 | 0.05 -0.03 0.03 | 0.06 0.00 | 2.85 2.85", "Si6 | 0.00 -1.76 -1.71 | 0.00 0.06 0.03 | 0.06 0.00 | 2.85 2.85"]}, "curves_in_HSE06": {"columns": "x | Q in u½Å | the cell's energy in eV above its own minimum, of B_i(+2) | of B_i(+1). Brackets mark a point that the curve leaves out, as one charge's electrons are changing their state there or before it, and a dash one that wasn't obtained.", "points": ["-2.57 | -2.56 | 2.627 | (3.557)", "-1.92 | -1.92 | 1.429 | (2.352)", "-1.23 | -1.22 | 0.583 | 1.430", "-0.55 | -0.55 | 0.123 | 0.784", "0.00 | 0.00 | 0.000 | 0.379", "0.25 | 0.25 | 0.028 | 0.230", "0.50 | 0.50 | 0.118 | 0.110", "0.75 | 0.75 | 0.274 | 0.030", "1.00 | 1.00 | 0.501 | 0.000", "1.55 | 1.55 | 1.277 | 0.177", "2.00 | 1.99 | 2.186 | 0.629", "2.45 | 2.43 | 3.365 | 1.421", "2.90 | 2.89 | (4.619) | 2.616"]}, "host_crystal": {"primitive_cell_Å": ["3.0779 0.0000 0.0000", "-1.5390 2.6655 0.0000", "0.0000 0.0000 10.0772"], "supercell_matrix": [[0, 4, 0], [2, -1, -1], [-5, -2, 0]], "nearest_image_Å": 12.3, "means_over_directions_in_r²SCAN": {"optical_permittivity": 6.64, "static_permittivity": 10.0, "mean_longitudinal_optical_phonon_meV": 121}, "masses_of_one_band_and_valley_in_HSE06": {"electron": {"density_of_states": 0.35, "harmonic_mean": 0.34}, "hole": {"density_of_states": 1.6, "harmonic_mean": 0.68}}}, "notes_on_the_results": {"notes_with_values_in_HSE06_unless_they_name_another_method": ["In HSE06, DD-r²SCAN, HISS and r²SCAN the level stops moving along the line before it reaches the conduction band. An excited state, which an extended curve may follow, or other motions could still take it there, so this doesn't show that electrons are captured slowly."]}, "run_times": ["HSE06 relaxation and search for lower electronic states in our DFT code, 3 runs (161 atoms): 19 to 22 s each on one H100.", "HSE06 in our DFT code: both charges' relaxations, the points of both curves, and the searches for lower electronic states (161 atoms): 151 s on one H100.", "HSE06 relaxation of the perfect supercell, and band edges in the primitive cell, in our DFT code (160 atoms): 12 s on one H200.", "HSE06 electron–phonon couplings with the band edges in our DFT code (161 atoms): 107 s on one H100.", "DD-r²SCAN in our DFT code: both charges' relaxations, the points of both curves, and the searches for lower electronic states (161 atoms): 189 s on one H100.", "DD-r²SCAN relaxation of the perfect supercell, and band edges in the primitive cell, in our DFT code (160 atoms): 15 s on one H100.", "HISS in our DFT code: both charges' relaxations, the points of both curves, and the searches for lower electronic states (161 atoms): 191 s on one H100.", "HISS relaxation of the perfect supercell, and band edges in the primitive cell, in our DFT code (160 atoms): 33 s on one H200.", "r²SCAN in our DFT code: both charges' relaxations, the points of both curves, and the searches for lower electronic states (161 atoms): 727 s on 32 vCPUs (Intel Xeon).", "r²SCAN relaxation of the perfect supercell, and band edges in the primitive cell, in our DFT code (160 atoms): 17 s on 32 vCPUs (AMD EPYC)."]}